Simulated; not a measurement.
{"formula": "CuSCN", "space_group": "P6_3mc", "property": "refractive index and optical absorption", "method": {"name": "r²SCAN by independent particles, moved to HSE06's gap, without excitons, local fields, phonons or spin–orbit coupling", "program": "dft", "known_error": "In our tests on 54 crystals with direct gaps over 1.2 eV, it missed the refractive index measured below the gap by 3% on average, while Abbe numbers were about a quarter too high, and absorption near the edge was often only half the measured."}, "notes": ["Local fields, which are strong in a molecule or a molecular ion, would lower the index most along its bonds, and can halve the birefringence.", "The onsets share the error of HSE06's gap. In our tests on 80 compounds of Cu or Ag, HSE06 missed the measured gap by 0.35 eV on average, and was usually too narrow.", "The remaining notes are on the crystal's structure and ground state.", "r²SCAN puts Cu's and Ag's filled d levels too high, so such a compound's gap is typically 0.6 to 1.1 eV too narrow, and can close."], "caution": "Some of these results are doubtful; see the notes after them.", "structure": {"cell": {"a": 3.789, "c": 10.915}, "sites": [["Cu", "2b", "1/3", "2/3", 0], ["C", "2b", "1/3", "2/3", 0.2793], ["N", "2b", "1/3", "2/3", 0.1726], ["S", "2b", "1/3", "2/3", 0.4315]], "relaxed_in": "r²SCAN", "starting_structure": "a calculated one from the Materials Project"}, "values": {"refractive_index_at_long_wavelengths": 2.13, "electronic_permittivity": 4.55, "refractive_index_at_589_nm": 2.23, "refractive_index_at_589_nm_by_polarisation": {"across c": 1.97, "along c": 2.68}, "birefringence_at_long_wavelengths": 0.621, "birefringence_at_589_nm": 0.708, "abbe_number": 16, "onset_of_direct_absorption_at_1_per_μm_eV": 3.79, "onset_above_band_gap_eV": 0.6, "onset_of_direct_absorption_at_10_per_μm_eV": 4.24, "direct_absorption_at_589_nm_per_μm": 0, "efficiency_of_an_ideal_solar_cell_0.5_μm_thick_by_direct_absorption_percent": 0.2}, "ground_state": {"method": "r²SCAN", "program": "dft", "energy_above_hull_meV_per_atom": 286, "magnetic_order": "none"}, "notes_on_the_results": {"notes": ["Every transition is moved up by 0.97 eV, which makes the least direct gap 3.63 eV, as in HSE06. The band gap in HSE06 is 3.20 eV, and without phonons nothing is absorbed between the two.", "The transition across r²SCAN's least direct gap, at Γ, is forbidden or nearly so: its Kane energy 2|p|²/m is under 0.01 eV. The first transition at that point whose mean Kane energy is 1 eV or more lies 0.14 eV higher.", "Some polarisation reaches 1 per μm at 3.77 eV, and at 4.01 eV all of them do, a spread of 0.24 eV. By axis, it is first reached at 3.77 eV across c and 4.01 eV along c.", "Up to 11 eV, the mean ε₂, smoothed, has peaks of 9.9 at 4.9 eV and 5.7 at 8.6 eV.", "Sunlight (AM1.5G) offers 1.1 mA/cm² above the band gap of 3.20 eV, of which a film 500 nm thick on a mirror, with no reflection at its front, absorbs 0.1. With only the radiative loss of a perfect absorber with that gap, a film's efficiency would be 0.2%. That counts only direct absorption. With so indirect a gap a real film also absorbs with a phonon's help, as silicon does, and could be far more efficient."]}, "run_times": {"this_property": ["HSE06 single point with band energies (8 atoms, 108 k-points, bands at 2 k-points): 21 s on 16 vCPUs (AMD EPYC).", "r²SCAN single point with independent-particle optics, 2 runs (8 atoms, 192 k-points): 5 s (1 k-point for the optics, 15 empty bands) and 72 s (28 empty bands) on 4 vCPUs (AMD EPYC).", "Together these used 11 vCPU-minutes."]}}